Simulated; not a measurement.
{"formula": "PaOBr", "space_group": "R-3m", "property": "magnetic ground state among collinear orders", "method": {"name": "r²SCAN+rVV10", "program": "dft", "known_error": "On compounds of Ce, Yb and the actinides in our tests, it told rightly whether a magnet has a net moment or is an antiferromagnet in 29 of 41, and gave moments to 30 of 43 that have no magnetic order. Its competing phases and elements may have used any of our builds. Put on one zero, their energies agreed within 0.13 meV per atom in nine of ten, but about one magnetic run in fifty ended in another state."}, "notes": ["The moments are spins alone, and a site's is that within a sphere whose radius is about 0.4 of its atom's shortest bond.", "The values with spin–orbit coupling rest on a further run, with no atom moved and the spins started along c. All the others leave it out.", "Few compounds of Pa have been made, so a missing competing phase is likelier than usual.", "A partly filled 5f shell has several states in r²SCAN, and a calculation can end in one that is up to 0.1 eV per atom above the lowest, with another gap and another ranking of the magnetic orders.", "The moments on protactinium are the spins alone, without the orbital moment, which opposes the spin and is usually as large or larger. The real moments on protactinium, and their order, may be quite different, or they may vanish.", "r²SCAN puts the filled 5f levels of protactinium too high and the empty ones too low, so the real gap may be much wider than r²SCAN's, as it was by 1.5 to 2 eV in our tests of three dioxides."], "caution": "Some of these results are doubtful; see the notes after them.", "structure": {"cell": {"a": 3.927, "c": 29.987}, "sites": [["Pa", "6c", 0, 0, 0.2119], ["O", "6c", 0, 0, 0.1321], ["Br", "6c", 0, 0, 0.3856]], "relaxed_in": "r²SCAN+rVV10", "starting_structure": "a calculated one from the Alexandria database"}, "values": {"magnetic_order": "antiferromagnetic", "kind_of_order_is_decided_in_this_method": true, "net_moment_μB_per_formula_unit": 0.0, "site_moments_μB": {"Pa": [0.81, -0.81, 0.72, -0.72]}, "with_spin_orbit": {"sizes_of_spin_moments_μB": {"Pa": {"from": 0.61, "to": 0.73}}}, "without_it_on_the_same_k_points": {"sizes_of_spin_moments_μB": {"Pa": 0.76}}}, "ground_state": {"method": "r²SCAN+rVV10", "program": "dft", "energy_above_hull_meV_per_atom": 12}, "notes_on_the_results": {"notes": ["By their coarse meshes of k-points, the list's energies can be several meV off.", "Learned potentials relaxed some other structures of this formula and put them higher, and DFT didn't calculate them, so one may still be lower.", "Spins are opposed in 1/6 of the Pa–Pa pairs at 3.53 Å and in 1/3 at 3.93 Å.", "This is the lowest state found from 15 collinear starts. The list's distances and energies, per Pa, are from rougher runs with fewer k-points, on the structure relaxed from parallel spins. With the two compared states relaxed and with the full k-points, this state lies 3.7 meV per Pa below parallel spins. The list leaves out further states, from +50 up.", "In its magnetic order, a distortion strains the crystal by up to 0.5% and shifts atoms by up to 0.06 Å, which is averaged out in the structure that is given. Before that averaging, half of Pa has 4 O (1 at 2.28, 2 at 2.32 and 1 at 2.43 Å) and half has 4 O (2 at 2.26, 1 at 2.30 and 1 at 2.36 Å)."]}}